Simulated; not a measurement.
{"material": "amorphous Mg₀.₇Si₀.₃O₁.₃ on 4H-SiC", "family": "amorphous insulators on GaN and silicon carbide", "design": {"channel": "4H-SiC", "host": "Mg", "guest": "Si", "share": 0.3, "nitrogen": 0}, "what": "one cell of amorphous Mg₀.₇Si₀.₃O₁.₃", "formula": "Mg38O70Si16", "method": "Quenched from the melt with the learned potential PET-MAD, which also gave the vibrations, and relaxed with its cell in r²SCAN (our DFT code). The gap with vibrations is from one snapshot, so its difference from the gap at rest is noisy. A gap is at Γ. It passes over one filled level for every 20 anions, and up to as many empty ones that are spread over fewer than ten atoms. The optical permittivity is from r²SCAN in VASP.", "check_against_measurements": {"summary": "Barriers for holes were compared with 18 photoemission values from three groups, mostly of simple oxides on GaN. A change of insulator within one group's values was 0.63 eV off, against 1.03 eV for predicting no change, but among the metal oxides alone it was hardly better than predicting no change. Barriers for electrons failed the same check (1.6 eV off, no better than no change), and oxynitrides, the interface's own dipole and the other properties are unchecked.", "properties": {"barrier for holes": {"bar": "missed, with an error in a change of 0.63 eV, where 0.5 was allowed and predicting no change gives 1.03", "least_change_taken_as_resolved": "0.65 eV"}}, "failed": {"barrier for electrons": "an error in a change of 1.63 eV, against a bar of 0.50 and 1.60 for predicting no change"}}, "known_limit": "Against 12 measured cases on GaN and SiC, ten of this method's conduction edges were within about 0.8 eV, as often high as low. MgO's was about 3 eV too low, and that of an oxide of Al and Ti 1.5 eV too high. So a change in the barrier for electrons between insulators was no better than predicting none.", "caveats": ["By our own rule, a cell is partly crystallised if its cations' strongest Bragg peak is over half a perfect crystal's. Glassy ones have 0.15 to 0.4 of it, and some lie between.", "The hybrid's gaps of these glasses can miss those of real films by about 2 eV either way. Silica's is 9.9 eV against a measured 8.9 (Afanas'ev and Stesmans, 2000), and MgO's barriers on GaN are 2.3 eV for holes and 0.1 for electrons, against a measured 1.2 and 2.8 (Supardan and colleagues, 2019)."], "quench_ps": 15.0, "partly_crystallised": false, "density_g_cm3": 2.775, "optical_permittivity_zz": 2.59, "gap_ev": {"r2scan": 4.208, "hse06": 5.285, "dielectric_dependent_pbe0": 7.357, "dielectric_dependent_pbe0_with_vibrations": 7.04}, "cations": {"Mg": {"anions_around": 4.658, "median_bond_angstrom": 2.021}, "Si": {"anions_around": 4.0, "median_bond_angstrom": 1.627}}, "largest_force_left_ev_angstrom": 0.02, "structure_from_learned_potential": {"lattice_angstrom": [[11.445, 0.0, 0.0], [0.0, 11.445, 0.0], [0.0, 0.0, 11.445]], "sites_fractional": [["Si", 0.1555, 0.0679, 0.5659], ["O", 0.1984, 0.6466, 0.4099], ["Si", 0.7044, 0.1264, 0.3092], ["O", 0.9273, 0.5642, 0.2143], ["Mg", 0.0394, 0.723, 0.7709], ["O", 0.0252, 0.5043, 0.5218], ["O", 0.1871, 0.9848, 0.1139], ["Mg", 0.2649, 0.2963, 0.9601], ["Mg", 0.5482, 0.843, 0.5228], ["O", 0.1739, 0.2368, 0.2419], ["O", 0.7943, 0.157, 0.0124], ["O", 0.6562, 0.7791, 0.4002], ["Mg", 0.1309, 0.8059, 0.4707], ["Mg", 0.7188, 0.8375, 0.7402], ["O", 0.1302, 0.3093, 0.8383], ["Mg", 0.9717, 0.7399, 0.2894], ["O", 0.1113, 0.8278, 0.8953], ["Si", 0.7279, 0.7356, 0.1313], ["O", 0.8036, 0.539, 0.4594], ["Mg", 0.3353, 0.0673, 0.128], ["O", 0.9264, 0.5094, 0.9729], ["O", 0.7276, 0.9371, 0.8948], ["O", 0.3888, 0.8497, 0.2394], ["Mg", 0.8592, 0.9672, 0.1686], ["O", 0.5246, 0.1378, 0.5712], ["O", 0.3217, 0.8617, 0.4691], ["Mg", 0.9769, 0.4301, 0.8221], ["Si", 0.8212, 0.2741, 0.6939], ["O", 0.3667, 0.5407, 0.2707], ["O", 0.2239, 0.6261, 0.8869], ["O", 0.0968, 0.8599, 0.3042], ["Mg", 0.4528, 0.8302, 0.073], ["Mg", 0.4265, 0.3888, 0.5908], ["O", 0.6808, 0.6673, 0.7349], ["O", 0.7911, 0.3918, 0.1135], ["O", 0.6144, 0.8192, 0.1211], ["Mg", 0.6821, 0.4305, 0.507], ["Mg", 0.4492, 0.3961, 0.3196], ["O", 0.6471, 0.4904, 0.9262], ["O", 0.1544, 0.3237, 0.537], ["Mg", 0.2144, 0.8226, 0.1808], ["O", 0.5216, 0.3846, 0.1567], ["Si", 0.5559, 0.6188, 0.6859], ["Si", 0.4021, 0.1301, 0.6399], ["O", 0.128, 0.1446, 0.6847], ["Si", 0.143, 0.3614, 0.1869], ["Mg", 0.0801, 0.9714, 0.9857], ["O", 0.1414, 0.9338, 0.5957], ["Mg", 0.9286, 0.1569, 0.3802], ["O", 0.4729, 0.581, 0.8022], ["Mg", 0.8478, 0.0805, 0.8751], ["O", 0.6936, 0.025, 0.2074], ["Mg", 0.4582, 0.1448, 0.4111], ["Mg", 0.1204, 0.0365, 0.2671], ["O", 0.3195, 0.0556, 0.3125], ["O", 0.1844, 0.65, 0.1806], ["O", 0.0038, 0.3592, 0.1418], ["O", 0.9359, 0.7589, 0.469], ["O", 0.8164, 0.3469, 0.8158], ["Mg", 0.8918, 0.2193, 0.1366], ["Mg", 0.9386, 0.4826, 0.3645], ["O", 0.6034, 0.4645, 0.3535], ["O", 0.6812, 0.6166, 0.1881], ["O", 0.3686, 0.2258, 0.0789], ["O", 0.9553, 0.3226, 0.6554], ["Mg", 0.3667, 0.994, 0.8742], ["Si", 0.4799, 0.3027, 0.0479], ["O", 0.9527, 0.32, 0.42], ["O", 0.8809, 0.8041, 0.8063], ["O", 0.4606, 0.9941, 0.0189], ["Si", 0.021, 0.362, 0.5343], ["Si", 0.8342, 0.8464, 0.932], ["O", 0.5861, 0.2301, 0.9964], ["Mg", 0.2736, 0.5795, 0.0483], ["Mg", 0.3132, 0.6273, 0.7378], ["Mg", 0.5202, 0.559, 0.1821], ["O", 0.7699, 0.063, 0.423], ["O", 0.2971, 0.7787, 0.0347], ["O", 0.1502, 0.4553, 0.2968], ["O", 0.8264, 0.8019, 0.2124], ["Si", 0.23, 0.5783, 0.2926], ["O", 0.4777, 0.7221, 0.6282], ["O", 0.9365, 0.5818, 0.7431], ["Mg", 0.6028, 0.8875, 0.2776], ["Mg", 0.294, 0.8591, 0.6469], ["O", 0.4574, 0.6015, 0.0301], ["Mg", 0.6922, 0.6177, 0.361], ["Mg", 0.6921, 0.0942, 0.5864], ["O", 0.3854, 0.3048, 0.4378], ["O", 0.9177, 0.92, 0.0163], ["O", 0.7827, 0.7253, 0.9959], ["Si", 0.5101, 0.5188, 0.926], ["O", 0.0161, 0.099, 0.886], ["O", 0.8102, 0.1341, 0.717], ["O", 0.2417, 0.1213, 0.8932], ["O", 0.2153, 0.4132, 0.0766], ["O", 0.3764, 0.2556, 0.7002], ["O", 0.9608, 0.0857, 0.2261], ["O", 0.7931, 0.2324, 0.2779], ["O", 0.5072, 0.967, 0.3973], ["Mg", 0.6327, 0.0635, 0.0282], ["Mg", 0.9037, 0.6166, 0.5736], ["Mg", 0.1816, 0.5657, 0.5548], ["O", 0.5622, 0.4993, 0.6087], ["Mg", 0.7939, 0.8626, 0.4701], ["O", 0.3932, 0.0099, 0.7104], ["O", 0.7314, 0.2918, 0.5878], ["O", 0.1779, 0.7092, 0.6509], ["O", 0.2939, 0.4824, 0.6505], ["O", 0.0883, 0.1068, 0.4467], ["O", 0.2936, 0.1123, 0.539], ["O", 0.5845, 0.1998, 0.3167], ["Mg", 0.6752, 0.3538, 0.2386], ["Mg", 0.2243, 0.3314, 0.6894], ["O", 0.6894, 0.9165, 0.5995], ["Si", 0.91, 0.471, 0.107], ["Mg", 0.2274, 0.2378, 0.4074], ["Si", 0.1239, 0.1622, 0.8256], ["Mg", 0.7926, 0.5874, 0.859], ["Mg", 0.7276, 0.3236, 0.9617], ["Si", 0.2375, 0.7674, 0.9085], ["Si", 0.3738, 0.9285, 0.3575], ["O", 0.3286, 0.8242, 0.8165], ["O", 0.431, 0.3948, 0.9424]]}, "structure_after_r2scan": {"lattice_angstrom": [[11.428, -0.148, -0.057], [-0.148, 11.277, -0.083], [-0.057, -0.083, 11.58]], "sites_fractional": [["Si", 0.1527, 0.0693, 0.5646], ["O", 0.2018, 0.6472, 0.4092], ["Si", 0.699, 0.1274, 0.3087], ["O", 0.9326, 0.5653, 0.2184], ["Mg", 0.0378, 0.7302, 0.766], ["O", 0.0267, 0.5081, 0.5246], ["O", 0.1864, 0.984, 0.113], ["Mg", 0.2651, 0.2928, 0.9619], ["Mg", 0.5471, 0.8399, 0.5216], ["O", 0.1735, 0.2319, 0.2419], ["O", 0.7933, 0.156, 0.0124], ["O", 0.6533, 0.7772, 0.3982], ["Mg", 0.1335, 0.8073, 0.4654], ["Mg", 0.7185, 0.8396, 0.7391], ["O", 0.1327, 0.3114, 0.8384], ["Mg", 0.9668, 0.7422, 0.2911], ["O", 0.1134, 0.8291, 0.8919], ["Si", 0.7276, 0.7306, 0.1296], ["O", 0.8056, 0.538, 0.4587], ["Mg", 0.3391, 0.0622, 0.1314], ["O", 0.9342, 0.5125, 0.9771], ["O", 0.7234, 0.9337, 0.897], ["O", 0.3905, 0.8468, 0.2391], ["Mg", 0.8539, 0.9686, 0.1654], ["O", 0.5219, 0.1394, 0.5721], ["O", 0.3207, 0.8608, 0.4695], ["Mg", 0.9825, 0.4363, 0.826], ["Si", 0.8215, 0.2773, 0.6966], ["O", 0.3728, 0.5415, 0.2752], ["O", 0.2229, 0.6212, 0.8838], ["O", 0.0984, 0.8588, 0.3018], ["Mg", 0.4526, 0.8225, 0.0684], ["Mg", 0.4251, 0.3912, 0.5873], ["O", 0.6846, 0.6658, 0.7356], ["O", 0.7949, 0.392, 0.1119], ["O", 0.6119, 0.8099, 0.1221], ["Mg", 0.6827, 0.4276, 0.5062], ["Mg", 0.4526, 0.3919, 0.3174], ["O", 0.647, 0.4901, 0.9282], ["O", 0.1541, 0.3267, 0.5421], ["Mg", 0.2121, 0.821, 0.1785], ["O", 0.5237, 0.3856, 0.1543], ["Si", 0.5583, 0.6165, 0.6874], ["Si", 0.4002, 0.1326, 0.6409], ["O", 0.1241, 0.1443, 0.6837], ["Si", 0.1451, 0.3578, 0.188], ["Mg", 0.0804, 0.9732, 0.9838], ["O", 0.1379, 0.933, 0.5927], ["Mg", 0.9266, 0.1555, 0.3791], ["O", 0.4763, 0.5793, 0.803], ["Mg", 0.8459, 0.0809, 0.8751], ["O", 0.6883, 0.0239, 0.2064], ["Mg", 0.4544, 0.1448, 0.4134], ["Mg", 0.1199, 0.0388, 0.2634], ["O", 0.32, 0.0522, 0.3135], ["O", 0.191, 0.6452, 0.1813], ["O", 0.0058, 0.3587, 0.1438], ["O", 0.9327, 0.7623, 0.4671], ["O", 0.8167, 0.3536, 0.8171], ["Mg", 0.8887, 0.2201, 0.1386], ["Mg", 0.9406, 0.4824, 0.3674], ["O", 0.6058, 0.4616, 0.3552], ["O", 0.6849, 0.609, 0.1876], ["O", 0.3689, 0.2216, 0.0779], ["O", 0.956, 0.3259, 0.6584], ["Mg", 0.3669, 0.9959, 0.8755], ["Si", 0.4805, 0.301, 0.0464], ["O", 0.9528, 0.3191, 0.4239], ["O", 0.8804, 0.8101, 0.8069], ["O", 0.4608, 0.9898, 0.0195], ["Si", 0.0208, 0.3641, 0.5383], ["Si", 0.8314, 0.8454, 0.9322], ["O", 0.5848, 0.2286, 0.9935], ["Mg", 0.2712, 0.5789, 0.0454], ["Mg", 0.3187, 0.6342, 0.7386], ["Mg", 0.5182, 0.5623, 0.1808], ["O", 0.7647, 0.0639, 0.4208], ["O", 0.2928, 0.7768, 0.0334], ["O", 0.1568, 0.4507, 0.2994], ["O", 0.8255, 0.8018, 0.2104], ["Si", 0.2362, 0.5779, 0.2938], ["O", 0.4811, 0.7202, 0.6311], ["O", 0.9363, 0.5841, 0.7437], ["Mg", 0.5963, 0.8828, 0.2764], ["Mg", 0.2895, 0.8629, 0.6481], ["O", 0.4579, 0.6041, 0.0283], ["Mg", 0.6952, 0.6161, 0.3606], ["Mg", 0.6897, 0.0972, 0.5858], ["O", 0.3839, 0.3064, 0.4368], ["O", 0.917, 0.9205, 0.0168], ["O", 0.7807, 0.7221, 0.9951], ["Si", 0.5107, 0.5189, 0.9263], ["O", 0.0143, 0.1001, 0.8847], ["O", 0.8076, 0.1358, 0.7204], ["O", 0.2394, 0.12, 0.89], ["O", 0.2176, 0.4091, 0.0793], ["O", 0.3764, 0.2602, 0.7], ["O", 0.9586, 0.0864, 0.2265], ["O", 0.7902, 0.2346, 0.2773], ["O", 0.5078, 0.9654, 0.3989], ["Mg", 0.6312, 0.0615, 0.0269], ["Mg", 0.9042, 0.6189, 0.5741], ["Mg", 0.1864, 0.5692, 0.5538], ["O", 0.5653, 0.4969, 0.6088], ["Mg", 0.7909, 0.8662, 0.4691], ["O", 0.3891, 0.0125, 0.7124], ["O", 0.7326, 0.2918, 0.59], ["O", 0.179, 0.712, 0.6521], ["O", 0.2986, 0.4886, 0.6482], ["O", 0.0867, 0.1077, 0.4465], ["O", 0.2914, 0.1135, 0.5404], ["O", 0.5793, 0.1991, 0.3163], ["Mg", 0.6783, 0.3602, 0.2356], ["Mg", 0.2267, 0.3384, 0.6931], ["O", 0.6892, 0.9171, 0.5992], ["Si", 0.9156, 0.4727, 0.1085], ["Mg", 0.2227, 0.244, 0.4089], ["Si", 0.1224, 0.1624, 0.8227], ["Mg", 0.7923, 0.5815, 0.8564], ["Mg", 0.7285, 0.324, 0.9616], ["Si", 0.2365, 0.7649, 0.9066], ["Si", 0.3736, 0.9254, 0.3581], ["O", 0.331, 0.8207, 0.8172], ["O", 0.4301, 0.3927, 0.9431]]}, "run_times": ["r²SCAN and HSE06 on the channel's crystal in our DFT code (8 atoms): 8 s on 16 vCPUs (Intel Xeon).", "melt, quench and vibrations of the glass with PET-MAD, 6 runs (124 atoms): 2,793 to 3,827 s each on 4 vCPUs (AMD EPYC).", "r²SCAN relaxation of the glass in our DFT code, 6 runs (124 atoms): 147 to 289 s each on 16 vCPUs (AMD EPYC, Intel Xeon).", "levels of the glass in our DFT code, once with HSE06 and twice with dielectric-dependent PBE0, 6 runs (124 atoms): 283 to 440 s each on 16 vCPUs (AMD EPYC, Intel Xeon).", "melt and quench of the insulator on the channel with PET-MAD, 10 runs (295 atoms): 744 to 2,264 s each on 16 vCPUs (AMD EPYC, Intel Xeon).", "r²SCAN relaxation of the stack in our DFT code, 10 runs (391 atoms): 143 to 557 s each on 16 vCPUs (AMD EPYC, Intel Xeon)."]}